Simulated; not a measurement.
{"formula": "Sb3Te", "space_group": "Pmm2", "property": "orbital make-up of the electronic states", "method": {"name": "r²SCAN+rVV10, with Löwdin's projections of the states", "program": "our DFT code", "known_error": "In our tests on 61 crystals, our DFT code and VASP agreed within 0.05 eV on a centre and 1 point on a share nine times in ten, but another choice of orbitals often changes a share by 10 to 60% of itself, and typically moves a centre by 0.1 eV, or by 0.3 for an early metal's d and 0.7 for a metal's p."}, "notes": ["Our DFT code projects the states on free atoms' orbitals, made orthogonal by Löwdin's method, and our own script averages over energy, so counts and shares are approximate.", "A shell's centre is the mean energy of the middle 80% of its filled states, over all its element's atoms, and its marks are the means around their 10% and 90% points. Its count includes its share of the bonds, so a formally empty shell has one too.", "Energies are from the Fermi level, and states are counted down to −17 eV. A shell may have gaps between its marks, so its centre is a mean and needn't be a level. Weight in a distant band can pull a mark far out, and the centre too.", "Densities of states are of both spins, and are converged to about 5%, except beside narrow peaks and in dips. Those at the Fermi level are averaged over about 0.1 eV, so beside a steep edge they take in its tail.", "The rest of the states lies in shells that aren't named, such as most elements' outer s, or in no orbital, as between the atoms.", "These states are calculated without spin–orbit coupling, which would split Sb 5p and Te 5p."], "values": {"filled_shells": {"Sb 5s": {"electrons_per_atom": 1.8, "centre_eV": -9.3, "lower_mark_eV": -11.9, "upper_mark_eV": -3.9}, "Sb 5p": {"electrons_per_atom": 3.1, "centre_eV": -3.37, "lower_mark_eV": -8.3, "upper_mark_eV": -0.8}, "Te 5s": {"electrons_per_atom": 1.9, "centre_eV": -11.89, "lower_mark_eV": -13.2, "upper_mark_eV": -6.5}, "Te 5p": {"electrons_per_atom": 4.1, "centre_eV": -3.65, "lower_mark_eV": -7.3, "upper_mark_eV": -1.5}}, "states_at_the_fermi_level_per_eV_per_atom": 0.51, "mean_states_per_eV_per_atom_in_ranges_from_the_fermi_level": {"−1.5 to 0 eV": 0.42, "−0.3 to 0 eV": 0.44, "0 to 0.3 eV": 0.54, "0 to 1.5 eV": 0.51}, "shares_at_the_fermi_level_percent": {"Sb 5p": 74, "Te 5p": 13, "Sb 5s": 7, "Te 5s": 3, "the rest": 3}, "states_at_the_fermi_level_per_eV_per_atom_of_its_element": {"Sb 5s": 0.046, "Sb 5p": 0.5, "Te 5s": 0.064, "Te 5p": 0.27}}, "structure": {"cell": {"a": 4.227, "b": 6.231, "c": 4.609}, "sites": [["Sb", "1a", 0, 0, 0], ["Sb", "1b", 0, 0.5, 0.0289], ["Sb", "1c", 0.5, 0, 0.563], ["Te", "1d", 0.5, 0.5, 0.5304]], "relaxed_in": "r²SCAN+rVV10", "starting_structure": "a calculated one from the Alexandria database"}, "ground_state": {"method": "r²SCAN+rVV10", "program": "our DFT code", "energy_above_hull_meV_per_atom": 86, "magnetic_order": "none"}, "notes_on_the_results": {"notes": ["Within 1.5 eV of the Fermi level the density of states, per eV and atom and averaged over about 0.1 eV, is highest (0.57) at the upper end of that range. Within 1.5 eV of the Fermi level it is lowest (0.27) at −0.55 eV."]}, "run_times": {"this_property": ["Our DFT code, r²SCAN+rVV10 single point with density of states (4 atoms, 432 k-points, 2,464-point k-mesh for the density of states): 22 s on 16 vCPUs (AMD EPYC)."]}}